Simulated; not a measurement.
{"material": "amorphous Zn₅₆Si₂₄In₁₂Ga₈ oxide", "family": "amorphous oxide semiconductors", "design": {"base": "Zn", "second": "In", "second_percent": 12, "third": "Si", "third_percent": 24, "fourth": "Ga", "fourth_percent": 8}, "nominal_atomic_percent": {"Ga": 3.42, "In": 5.13, "O": 57.26, "Si": 10.26, "Zn": 23.93}, "method": "One cell of this glass, which learned potentials quenched from the melt and DFT then relaxed. One cell's values scatter about the glass's. Springs kept the hot anions from pairing. So fast a quench leaves more disorder than a real glass has, and the composition may really crystallise or unmix. VASP then calculated the cells in r²SCAN+rVV10 at one k-point, without spin. A cell counts as relaxed if no force is over 0.15 eV/Å. A learned potential proposes how the ions follow a strain or a field, and directions in which it slides are pinned. That can leave one cell's modulus a fifth too high. The moduli are Voigt's averages, an upper bound. Neighbours are counted within 1.32 times the cation's usual distance to its three nearest anions, and their means are over the cations. The mean bond length averages each kind of bond's median. The formation energy is from the elements' crystals and molecules, whose runs had their own cutoff and k-meshes, with no correction. The electrons' responses are plain r²SCAN's. ε∞ is from our DFT code, by perturbation theory on a 3×3×3 mesh, with the cells as VASP had relaxed them. The ions' part of κ is VASP's, with Born charges from a finite field at one k-point. The spectrum is VASP's, of independent electrons on a 3×3×3 mesh, with the empty bands raised by HSE06's shift. Tauc's line is fitted where α is 30,000 to 200,000 per cm, and no gap is given where it ends well below the cells' lowest transitions. The index is at 633 nm, from our DFT code's ε∞, with that spectrum's dispersion.", "check_against_measurements": {"summary": "Against measurements on dense films and bulk glasses of oxides and oxynitrides, this method's mean error, and its root-mean-square error in a change, were: density 1% low and 5% (45 cases); Young's modulus 18% low and 21% (29 cases); index 1% high and 3% (34 cases); dielectric constant κ 3% low and 37% (76 cases); Tauc gap 13% low and 23% (31 cases, and 1 with no value). Over amorphous materials of all sorts, they were 1% high and 2% for 50 bond lengths, and 1% high and 13% for 53 coordination numbers. No formation energy or thermal conductivity was compared. Those cases had ε∞ from VASP's finite field at one k-point, so the index and κ with our DFT code's ε∞ haven't been compared with measurements.", "properties": {"density": {"bar": "met", "least_change_taken_as_resolved": "12%"}, "Young's modulus": {"bar": "missed, with an error in a change of 21% (23% among films), against a bar of 11% and 64% for predicting no change", "least_change_taken_as_resolved": "26%"}, "refractive index": {"bar": "missed, with an error in a change of 4.1% among films, against a bar of 3.5% and 19% for predicting no change", "least_change_taken_as_resolved": "7%"}, "dielectric constant κ": {"bar": "missed, with an error in a change of 37% (45% among films), against a bar of 15% and 90% for predicting no change", "least_change_taken_as_resolved": "57%"}, "mean bond length": {"bar": "missed, with an error in a change of 2.7% among films, against a bar of 2% and 22% for predicting no change", "least_change_taken_as_resolved": "4%"}, "mean coordination number": {"bar": "missed, with an error in a change of 13% (15% among films), against a bar of 10% and 69% for predicting no change", "least_change_taken_as_resolved": "17%"}}}, "atoms_in_the_cell": {"Ga": 4, "In": 6, "O": 59, "Si": 10, "Zn": 24}, "density_g_per_cm3": 4.88, "youngs_modulus_gpa": 90.956, "mean_coordination": 4.318, "mean_bond_length_angstrom": 1.932, "formation_energy_ev_per_atom": -2.049, "static_dielectric_constant": 11.646, "refractive_index": 1.886, "bulk_modulus_gpa": 85.146, "shear_modulus_gpa": 34.402, "electronic_dielectric_constant": 3.445, "hse06_gap_between_levels_at_gamma_ev": 3.389, "failures": [], "structure_from_the_learned_potential": {"cubic_cell_side_angstrom": 10.899, "positions_angstrom": {"Ga": [[9.101, 2.931, 4.509], [6.165, 2.98, 8.55], [5.999, 3.79, 5.414], [0.381, 2.014, 5.992]], "In": [[0.321, 7.977, 5.95], [1.791, 5.883, 1.725], [6.847, 3.323, 0.716], [4.015, 1.616, 4.609], [4.235, 5.774, 9.91], [9.447, 2.28, 8.991]], "O": [[9.294, 4.809, 5.249], [6.082, 5.062, 1.788], [9.328, 7.814, 9.836], [0.057, 0.777, 9.106], [6.48, 5.521, 5.925], [10.772, 3.398, 10.19], [7.473, 2.728, 5.603], [7.528, 7.652, 7.873], [7.857, 3.563, 8.293], [5.809, 7.228, 9.946], [3.382, 5.081, 0.693], [0.165, 1.432, 1.286], [2.276, 2.195, 0.267], [10.732, 6.387, 3.341], [3.053, 7.474, 9.33], [0.839, 8.839, 9.819], [10.662, 3.081, 7.361], [1.957, 7.958, 2.16], [3.223, 9.346, 4.032], [9.616, 1.241, 5.45], [6.565, 10.122, 0.574], [8.093, 5.823, 3.284], [3.241, 4.948, 8.145], [8.311, 4.999, 0.733], [9.842, 8.692, 7.434], [8.698, 10.67, 2.633], [5.056, 2.271, 1.206], [2.928, 10.238, 8.93], [0.111, 3.117, 4.52], [7.428, 7.493, 1.427], [9.568, 6.021, 7.828], [0.348, 6.513, 0.222], [2.254, 1.305, 3.501], [2.626, 4.633, 3.199], [4.511, 0.245, 6.085], [5.956, 8.035, 5.151], [7.647, 10.374, 5.213], [1.435, 0.597, 6.369], [5.546, 1.359, 9.153], [8.298, 0.505, 8.298], [1.196, 6.083, 6.108], [3.906, 6.272, 5.513], [0.635, 3.99, 1.55], [2.659, 3.314, 6.022], [8.15, 1.874, 10.82], [5.407, 0.333, 3.474], [4.935, 3.375, 4.049], [3.327, 10.217, 1.48], [9.222, 7.412, 5.155], [5.472, 3.994, 9.936], [10.187, 8.807, 1.145], [3.095, 2.326, 8.505], [8.23, 2.456, 2.933], [5.911, 9.586, 8.592], [5.083, 7.223, 7.482], [5.069, 3.342, 7.043], [4.599, 8.01, 2.137], [1.856, 8.451, 7.314], [0.247, 9.413, 4.421]], "Si": [[0.767, 2.735, 0.478], [5.364, 6.745, 5.922], [7.455, 5.932, 1.797], [9.385, 6.089, 4.195], [9.098, 7.484, 8.272], [6.047, 8.011, 8.548], [2.217, 8.781, 8.902], [3.302, 8.867, 2.452], [3.426, 3.487, 7.44], [10.698, 7.995, 10.743]], "Zn": [[4.569, 0.023, 7.988], [7.873, 0.942, 6.478], [1.414, 3.084, 3.182], [9.535, 10.521, 4.383], [8.232, 9.259, 1.442], [8.161, 4.887, 6.943], [1.905, 10.547, 4.777], [10.108, 4.958, 0.276], [1.794, 0.873, 8.347], [9.996, 10.346, 8.317], [5.153, 0.309, 1.518], [5.06, 9.749, 4.801], [2.502, 5.037, 5.013], [7.227, 0.814, 3.549], [0.148, 8.288, 2.807], [2.026, 0.675, 1.586], [5.75, 8.291, 0.702], [7.757, 8.538, 5.603], [9.161, 1.34, 1.528], [4.362, 4.186, 2.244], [2.844, 6.686, 7.281], [6.981, 0.157, 9.788], [0.008, 4.826, 6.825], [4.047, 2.447, 10.371]]}}, "structure_relaxed_by_dft": {"cubic_cell_side_angstrom": 10.857, "positions_angstrom": {"Ga": [[9.064, 2.93, 4.477], [6.142, 2.973, 8.521], [5.969, 3.769, 5.387], [0.41, 2.018, 5.956]], "In": [[0.334, 7.953, 5.933], [1.754, 5.85, 1.722], [6.829, 3.292, 0.769], [4.003, 1.603, 4.572], [4.218, 5.748, 9.88], [9.413, 2.268, 8.953]], "O": [[9.253, 4.79, 5.249], [6.037, 5.062, 1.792], [9.263, 7.837, 9.805], [0.064, 0.776, 9.142], [6.462, 5.497, 5.906], [10.737, 3.398, 10.128], [7.415, 2.663, 5.532], [7.499, 7.615, 7.812], [7.837, 3.542, 8.231], [5.804, 7.187, 9.892], [3.327, 5.036, 0.669], [0.16, 1.415, 1.273], [2.276, 2.179, 0.279], [10.714, 6.346, 3.322], [3.055, 7.455, 9.322], [0.825, 8.819, 9.766], [10.631, 3.058, 7.342], [1.947, 7.915, 2.14], [3.227, 9.279, 4.025], [9.586, 1.248, 5.417], [6.544, 10.084, 0.579], [8.074, 5.788, 3.267], [3.235, 4.936, 8.106], [8.258, 4.974, 0.716], [9.808, 8.669, 7.393], [8.656, 10.649, 2.646], [5.036, 2.262, 1.218], [2.934, 10.214, 8.929], [0.116, 3.128, 4.487], [7.414, 7.473, 1.414], [9.552, 6.003, 7.832], [0.325, 6.5, 0.205], [2.238, 1.275, 3.494], [2.604, 4.607, 3.18], [4.462, 0.235, 6.057], [5.957, 7.993, 5.09], [7.603, 10.332, 5.205], [1.408, 0.565, 6.377], [5.525, 1.352, 9.129], [8.29, 0.494, 8.274], [1.193, 6.065, 6.089], [3.891, 6.234, 5.456], [0.605, 3.972, 1.541], [2.605, 3.28, 6.002], [8.113, 1.862, 10.762], [5.387, 0.334, 3.459], [4.898, 3.366, 4.021], [3.318, 10.159, 1.47], [9.204, 7.386, 5.133], [5.465, 3.988, 9.914], [10.151, 8.808, 1.151], [3.076, 2.321, 8.488], [8.18, 2.49, 2.873], [5.901, 9.556, 8.55], [5.053, 7.216, 7.42], [5.034, 3.315, 7.008], [4.593, 7.944, 2.12], [1.873, 8.439, 7.285], [0.258, 9.38, 4.409]], "Si": [[0.762, 2.723, 0.462], [5.344, 6.719, 5.865], [7.418, 5.914, 1.788], [9.363, 6.057, 4.18], [9.066, 7.472, 8.244], [6.022, 7.981, 8.497], [2.223, 8.759, 8.88], [3.299, 8.808, 2.443], [3.397, 3.468, 7.41], [10.644, 7.99, 10.704]], "Zn": [[4.552, 0.04, 7.961], [7.854, 0.93, 6.469], [1.412, 3.047, 3.147], [9.51, 10.48, 4.379], [8.189, 9.235, 1.47], [8.123, 4.908, 6.932], [1.933, 10.479, 4.803], [10.048, 4.947, 0.246], [1.783, 0.875, 8.346], [9.996, 10.301, 8.309], [5.125, 0.305, 1.509], [5.079, 9.71, 4.781], [2.468, 5.009, 4.988], [7.197, 0.849, 3.56], [0.148, 8.269, 2.801], [2.001, 0.64, 1.578], [5.727, 8.265, 0.677], [7.741, 8.504, 5.623], [9.124, 1.32, 1.51], [4.325, 4.18, 2.231], [2.841, 6.667, 7.241], [6.972, 0.166, 9.763], [0.015, 4.809, 6.828], [4.03, 2.464, 10.342]]}}, "run_times": ["r²SCAN response to a field in our DFT code, 4 runs (96 to 103 atoms): 22 to 30 s each on one H100."]}